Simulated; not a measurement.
{"formula": "ZrN", "space_group": "Fm-3m", "property": "relaxed structure and ground state", "method": {"name": "r²SCAN", "program": "VASP 6.6.1", "in_general": "The crystal is relaxed with density functional theory in VASP, a plane-wave PAW code, using r²SCAN, a meta-GGA functional, with spin. DFT starts from a learned potential's guess (PET-MAD or PET-OMat) where that lies near the starting structure, and from the starting structure too where the guess goes far. A few collinear magnetic orders are tried wherever a moment survives, and the relaxation keeps the starting symmetry unless such an order lowers it. All this is at 0 K, for perfectly ordered crystals, without zero-point energy, spin–orbit coupling, a Hubbard U or long-range dispersion forces. VASP gives the energies, forces and stresses, and our own optimiser moves the atoms and the cell, with the stress corrected for the finite cutoff."}, "values": {"volume_Å3_per_atom": 12.06, "density_g_per_cm3": 7.25, "formation_energy_eV_per_atom": -1.942, "cohesive_energy_eV_per_atom": 7.17, "band_gap_eV": 0.0, "magnetic_order": "none"}, "structure": {"cell": {"a": 4.586}, "sites": [["Zr", "4a", 0, 0, 0], ["N", "4b", 0.5, 0.5, 0.5]], "relaxed_in": "r²SCAN", "starting_structure": "a measured one from the Crystallography Open Database", "before_relaxation": {"space_group": "Fm-3m", "cell": {"a": 4.578}, "sites": [["Zr", "4a", 0, 0, 0], ["N", "4b", 0.5, 0.5, 0.5]]}}, "measured": ["Measured at an unlisted temperature: a = 4.578 Å (Monatshefte für Chemie 106, 1137, 1975; COD 1538058). The relaxed volume is 0.5% larger."], "notes_on_the_results": {"notes": ["Relaxed ZrN: space group Fm-3m, 2 atoms in the primitive cell, 12.06 Å³ per atom, 7.25 g/cm³", "Neighbours: Zr has 6 N at 2.29 Å and 12 Zr at 3.24 Å [ZrN₆ octahedron]. N has 6 Zr at 2.29 Å.", "Formation energy: −1.942 eV per atom, from ω-Zr (space group P6/mmm, lower in r²SCAN than its usual form) and N₂ molecules.", "Cohesive energy: 7.17 eV per atom, from free atoms. The elements' own are Zr 5.68, N 4.78. These all leave out spin–orbit coupling, which usually lowers a free atom's energy more than a bound one's, and so would probably lower the crystal's cohesive energy by up to about 0.05 eV per atom.", "Magnetism: no moments. No lower state came from starting with parallel spins.", "Band gap (r²SCAN): none, so it is a metal. The density of states at the Fermi level, averaged over about 0.1 eV, is 0.33 per eV per atom."]}, "run_times": {"this_calculation": ["VASP, r²SCAN single point, 3 runs (2 atoms, light settings): from 13 s (12×12×12 k-mesh) to 21 s (12×12×12 k-mesh, spin-polarised) on 4 vCPUs (AMD EPYC), summing to 48 s.", "The learned potential PET-OMat, finite-difference Hessian to precondition DFT's relaxation, 2 runs (2 atoms): 9 to 10 s each on 4 vCPUs (Intel Xeon).", "VASP, r²SCAN relaxation, 2 runs (2 atoms, 2 steps): 22 s (12×12×12 k-mesh) and 37 s (16×16×16 k-mesh) on 4 vCPUs (AMD EPYC).", "VASP, r²SCAN single point with band energies (2 atoms, 12×12×12 k-mesh, bands at 145 k-points): 23 s on 4 vCPUs (AMD EPYC).", "Together these used 9.9 vCPU-minutes."]}}